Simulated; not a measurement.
{"formula": "Cu2SiTe2Se", "space_group": "Cmc2_1", "property": "spin–orbit splittings at the band edges", "method": {"name": "r²SCAN with spin–orbit coupling", "program": "dft", "known_error": "In our tests on 11 semiconductors with no atom heavier than tellurium, r²SCAN's split-off energies were typically 5% under the measured ones (in Carrier and Wei, arXiv:cond-mat/0403409), while its gaps are usually too narrow, and its spin splittings have had only one test against measurement (Sakano et al., arXiv:1205.3005)."}, "notes": ["The bands, and so the gap, were made self-consistent with spin–orbit coupling, with no atom moved.", "Coordinates of k are in the reciprocal axes of the conventional cell.", "The remaining notes are on the crystal's structure and ground state.", "r²SCAN puts Cu's and Ag's filled d levels too high, so such a compound's gap is typically 0.6 to 1.1 eV too narrow, and can close."], "values": {"r²SCAN_gap_without_the_coupling_eV": 0.49, "r²SCAN_gap_with_the_coupling_eV": 0.48, "valence_top_at": "near k = (1, 0.25, 0)", "conduction_bottom_at": "near k = (0, 0.66, 0.24)", "valence_spin_splitting_meV": 8, "conduction_spin_splitting_meV": 22}, "structure": {"cell": {"a": 12.328, "b": 7.022, "c": 6.695}, "sites": [["Cu", "8b", 0.1559, 0.1746, 0], ["Si", "4a", 0, 0.3454, 0.4967], ["Te", "8b", 0.1651, 0.1727, 0.3803], ["Se", "4a", 0, 0.34, 0.8654]], "relaxed_in": "r²SCAN", "starting_structure": "a calculated one from the Alexandria database"}, "ground_state": {"method": "r²SCAN", "program": "dft", "energy_above_hull_meV_per_atom": 65, "magnetic_order": "none"}, "notes_on_the_results": {"notes": ["Without the coupling, neither edge is a threefold level that lies clear of the other bands, so no split-off energy is given.", "Spins at the valence edge: the band's two branches lie 7.5 meV apart. The edge is a valley away from the k-points at which time reversal makes them meet, so it has no linear coefficient. Of such points the band comes nearest to the edge at Γ, 6.3 meV lower, near which its branches part by 2αk, with α of 0.07 eV Å along [0 1 0], under 0.05 along [1 0 0], and next to nothing at right angles to both.", "Spins at the conduction edge: the band's two branches lie 22 meV apart, with their spins along [1 0 0]. The edge is a valley away from the k-points at which time reversal makes them meet, so it has no linear coefficient. Of such points the band comes nearest to the edge at Γ, 124 meV higher, near which its branches part by 2αk, with α of 0.88 eV Å along [1 0 0], 0.32 along [0 1 0], and next to nothing at right angles to both."]}, "run_times": {"this_property": ["r²SCAN+SOC single point with band energies (12 atoms, 72 k-points, with a search for the band edges over many further k-points): 2.6 min on 16 vCPUs (Intel Xeon)."]}}